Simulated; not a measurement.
{"material": "A free film of non-polar orthorhombic (Pbcn) Hf0.5Zr0.5O2 with (001) faces, 8 layers of cations thick, at its crystal's own lattice, bare", "series": ["A free film of Hf0.5Zr0.5O2 with faces that come from the fluorite cube's {100}, 8 layers of cations thick, at its crystal's own lattice, bare. What changes is the phase and its face.", "A free film of non-polar orthorhombic (Pbcn) Hf0.5Zr0.5O2 with (001) faces, at its crystal's own lattice, bare. What changes is the thickness.", "A free film of a compound in the phase non-polar orthorhombic (Pbcn) with (001) faces, 8 layers of cations thick, at its crystal's own lattice, bare. What changes is the compound."], "method": "Plane-wave PAW DFT in VASP 6.6.1, with static nuclei and a 600 eV cutoff, on a neutral periodic film of Hf8Zr8O32 with 14 Å of vacuum and a dipole correction. It was cut from the crystal's r²SCAN+rVV10 structure (indexed on a cell of 4.951, 5.693 and 5.207 Å at 90.0°, 90.7° and 90.0°), with a face of 4.951 × 5.693 Å at 90.0°. Hf and Zr fill alternate planes, which cross the film. Energies are on a 2×2 k-mesh that is shifted off Γ. Levels are on a 2×2 one with Γ, which can miss a band's edge, and so are HSE06's energies, as differences from r²SCAN+rVV10's. One-shot HSE06 is HSE06's energy and levels on r²SCAN+rVV10's orbitals, without self-consistency. There is no vibrational energy, substrate or electrode. The learned potential PET-MAD, with an electrostatic term of ours, relaxed 187 arrangements of a face on 1 cut between the layers of cations, with the inside held, and then 10 whole films. It also relaxed 4 starts made from the forms that like films take at another thickness or strain, in a smaller cell or in a like compound, or from its own with Hf and Zr exchanged. With steps from PET-MAD, r²SCAN+rVV10 relaxed 1 structure. No larger cell was searched, and no other phase unless this film or a like one fell into it. Every atom was free, with no symmetry. The other functionals' values are single points on that structure and on its crystal's. By our own marks, a film keeps its phase if at most a twentieth of its middle layers' bonds break, as few are new, and as vectors they lie within 0.35 Å of the crystal's on average. A bond that moves by over 1.2 Å counts as broken.", "known_errors": ["r²SCAN+rVV10's bare surface energies, as means over Wulff shapes, against 17 measured on oxides, nearly all by calorimetry on powders: 28% off on average (our mark is 25%), and 7 are too large in size; the changes between them are 79% off (mark 50%), and 37 of 49 go the right way. This missed our marks. The measurements disagree too: monoclinic ZrO2 has 3.45 J/m² by its heat of solution (Radha et al., 2009), and 1.93 by that of adsorbing water (Drazin and Castro, 2015).", "r²SCAN+rVV10's shifts of the outer atoms, against 18 from diffraction on TiO2, Al2O3, MgO and ZnO: 64% off on average (our mark is 40%), and 12 are too large in size; 16 of 18 have the right sign. This missed our marks.", "The crystals' ionisation energies in HSE06, one-shot or self-consistent, against 9 from photoemission on oxides and GaN: 7% off on average (our mark is 10%), and 3 are too large in size; the changes between them are 71% off (mark 50%), and 24 of 27 go the right way. This missed our marks.", "A search with twice the effort, from another seed, found a lower form, by over 0.02 J/m², in 0 of 40 bare films that keep their phase. The largest gain was 0.00 J/m², or 0% of their mean surface energy.", "The records give the forms so found, but a film with no such start may have missed as much.", "In PBEsol, Quantum ESPRESSO's energies for each area differ from VASP's by 1.1% on average, in 82 of our bare films.", "On average over the 306 of our bare Hf0.5Zr0.5O2 films that had both, one-shot HSE06 differs from self-consistent HSE06 by 0.2% in the energy for each area, +0.05 eV (+0.6%) in the ionisation energy and +0.13 eV (+2.4%) in the gap."], "thickness_at_the_crystal's_density_nm": 2.08, "r²SCAN+rVV10_phase": "Of the 60 bonds that its middle has as cut, it has broken 0, and it has made 0 new. As vectors they lie 0.05 Å from the crystal's. The coordination there is 5.8. So it keeps its phase.", "energies": {"about": "The film's energy over that of its crystal, for the area of its two faces, so it's their mean.", "surface_energy_J_per_m2": {"r²SCAN+rVV10": 1.938, "r²SCAN": 1.718, "PBEsol": 1.597, "LDA": 1.805, "one-shot HSE06": 1.587, "HSE06": 1.583, "spread_as_percent_of_the_main_value": 18}, "the_compound's_usual_phase": "monoclinic (P2₁/c)", "the_film's_energy_over_that_phase's_crystal_meV_per_cation": {"r²SCAN+rVV10": 558.0, "r²SCAN": 485.2, "PBEsol": 497.8, "LDA": 591.2, "one-shot HSE06": 431.5, "HSE06": 432.5}, "its_own_crystal's_part_of_that_meV_per_cation": {"r²SCAN+rVV10": 131.8, "r²SCAN": 107.5, "PBEsol": 146.6, "LDA": 194.3, "one-shot HSE06": 82.6, "HSE06": 84.5}}, "r²SCAN+rVV10_stress": {"about": "The film's stress beyond its crystal's, as the mean of its two faces. It's positive where a face would shrink, and x is along the cell's first axis.", "surface_stress_N_per_m": {"xx": 1.23, "yy": -1.53, "xy": 0.0}}, "levels_eV": {"the_top's_vacuum_over_the_bottom's": {"r²SCAN+rVV10": 0.0, "r²SCAN": 0.0, "PBEsol": 0.0, "LDA": 0.0, "HSE06": 0.0}, "about_the_edges": "Against the vacuum beside each face. The film's own edges are its last filled and first empty levels, wherever in the film they lie. The crystal's edges are those of the bulk, placed by the mean potential at the middle layers' cations, so they leave out surface states and confinement.", "the_film's_own_edges": {"r²SCAN+rVV10": {"top": {"ionisation_energy": 6.85, "electron_affinity": 2.74}, "bottom": {"ionisation_energy": 6.84, "electron_affinity": 2.73}, "gap": 4.11}, "one-shot HSE06": {"top": {"ionisation_energy": 7.6, "electron_affinity": 2.37}, "bottom": {"ionisation_energy": 7.6, "electron_affinity": 2.36}, "gap": 5.24}, "HSE06": {"top": {"ionisation_energy": 7.57, "electron_affinity": 2.43}, "bottom": {"ionisation_energy": 7.56, "electron_affinity": 2.43}, "gap": 5.14}}, "the_crystal's_edges": {"r²SCAN+rVV10": {"top": {"ionisation_energy": 7.49, "electron_affinity": 2.4}, "bottom": {"ionisation_energy": 7.49, "electron_affinity": 2.4}, "gap": 5.09}, "one-shot HSE06": {"top": {"ionisation_energy": 8.24, "electron_affinity": 1.93}, "bottom": {"ionisation_energy": 8.24, "electron_affinity": 1.93}, "gap": 6.31}, "HSE06": {"top": {"ionisation_energy": 8.23, "electron_affinity": 2.02}, "bottom": {"ionisation_energy": 8.23, "electron_affinity": 2.01}, "gap": 6.22}}}, "r²SCAN+rVV10_structure": {"about": "Coordinations are Hoppe's effective ones, with their weighted bond lengths. An anion's charge is Bader's, with its hydrogens'. A face's anions are those down to 1.2 Å under its outer layer of cations.", "space_group_within_0.05_A": "P-1", "its_cut_leaves_two_like_faces": true, "the_crystal": {"coordination": 5.8, "bond_A": 2.089, "bader_charge_e": 2.68, "anions": ["8 O on 3 cations at 2.10 Å, -1.34 e"]}, "layers_of_cations_from_the_top": {"coordination": [4.6, 5.9, 5.8, 5.8, 5.8, 5.8, 5.9, 4.6], "bond_A": [2.025, 2.085, 2.091, 2.089, 2.089, 2.091, 2.085, 2.025], "bader_charge_e": [2.6, 2.67, 2.68, 2.68, 2.68, 2.68, 2.67, 2.6]}, "spacings_between_them_A": [2.567, 2.636, 2.585, 2.62, 2.585, 2.636, 2.567], "their_changes_from_the_crystal's_percent": [-1.4, 1.3, -0.7, 0.6, -0.7, 1.2, -1.4], "each_face's_anions_and_any_foreign_ones_inside": {"top": ["2 O on 2 cations at 1.97 Å, -1.26 e", "2 O on 3 cations at 2.15 Å, -1.37 e"], "bottom": ["2 O on 2 cations at 1.97 Å, -1.26 e", "2 O on 3 cations at 2.15 Å, -1.37 e"]}, "cell_A": [[4.951, 0.0, 0.0], [0.0, 5.693, 0.0], [0.0, 0.0, 34.0]], "fractional_positions": {"O": "0.1680 0.0619 0.7935; 0.1439 0.5632 0.7931; 0.6262 0.6070 0.7451; 0.6968 0.1034 0.7443; 0.1289 0.8705 0.7160; 0.1920 0.3712 0.7159; 0.6444 0.3870 0.6649; 0.6872 0.8889 0.6639; 0.1358 0.0985 0.6421; 0.1959 0.5988 0.6413; 0.6515 0.5953 0.5882; 0.6920 0.0939 0.5873; 0.1494 0.8971 0.5656; 0.1938 0.3958 0.5648; 0.6519 0.3953 0.5116; 0.7027 0.8966 0.5107; 0.1521 0.1038 0.4893; 0.2031 0.6051 0.4884; 0.6612 0.6043 0.4352; 0.7055 0.1030 0.4343; 0.1628 0.9061 0.4126; 0.2035 0.4047 0.4118; 0.6589 0.4013 0.3587; 0.7187 0.9017 0.3579; 0.1673 0.1110 0.3361; 0.2100 0.6129 0.3351; 0.6619 0.6290 0.2841; 0.7255 0.1294 0.2840; 0.1568 0.8961 0.2557; 0.2281 0.3925 0.2549; 0.7108 0.4370 0.2069; 0.6850 0.9383 0.2065", "Zr": "0.3666 0.3170 0.7682; 0.4300 0.6676 0.6920; 0.4122 0.3062 0.6145; 0.4293 0.6857 0.5385; 0.4261 0.3146 0.4614; 0.4428 0.6938 0.3855; 0.4245 0.3324 0.3080; 0.4871 0.6827 0.2317", "Hf": "0.9471 0.8180 0.7669; 0.8993 0.1651 0.6921; 0.9247 0.8112 0.6146; 0.9206 0.1808 0.5385; 0.9345 0.8195 0.4615; 0.9303 0.1888 0.3853; 0.9549 0.8346 0.3078; 0.9069 0.1816 0.2331"}}, "run_times": ["a crystal's r²SCAN+rVV10 relaxation in VASP, with steps from PET-MAD, 2 runs (12 atoms): 255 to 441 s each on 16 vCPUs (AMD EPYC).", "a search of the faces with the learned potential PET-MAD, 2 runs (48 atoms): 117 to 154 s each on 16 vCPUs (AMD EPYC).", "a film's r²SCAN+rVV10 relaxation in VASP, with steps from PET-MAD (48 atoms): 521 s on 16 vCPUs (Intel Xeon).", "relaxations with the learned potential PET-MAD (48 atoms): 49 s on 8 vCPUs (AMD EPYC).", "a film's single points in VASP, in r²SCAN+rVV10, r²SCAN, PBEsol and the LDA, with Bader's charges by critic2 (48 atoms): 911 s on 16 vCPUs (AMD EPYC).", "a film's one-shot HSE06 single point in VASP, after one in r²SCAN+rVV10 (48 atoms): 994 s on 16 vCPUs (AMD EPYC).", "a film's HSE06 single point in VASP, after one in r²SCAN+rVV10 (48 atoms): 5,616 s on 32 vCPUs (AMD EPYC).", "a crystal's single points in VASP, in r²SCAN+rVV10, r²SCAN, PBEsol and the LDA, with Bader's charges by critic2 (12 atoms): 205 s on 8 vCPUs (AMD EPYC).", "a crystal's one-shot HSE06 single point in VASP, after one in r²SCAN+rVV10, 3 runs (12 atoms): 136 to 210 s each on 8 vCPUs (AMD EPYC).", "a crystal's HSE06 single point in VASP, after one in r²SCAN+rVV10 (12 atoms): 806 s on 16 vCPUs (AMD EPYC).", "a crystal's single points in VASP, in r²SCAN+rVV10, r²SCAN, PBEsol and the LDA, with Bader's charges by critic2, 2 runs (12 atoms): 227 to 322 s each on 16 vCPUs (AMD EPYC).", "a crystal's HSE06 single point in VASP, after one in r²SCAN+rVV10, 2 runs (12 atoms): 929 to 1,137 s each on 32 vCPUs (AMD EPYC)."]}